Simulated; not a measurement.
{"formula": "Ta3Cr2Ru", "space_group": "P4/mmm", "property": "Mössbauer parameters", "of": {"nucleus": "99Ru"}, "method": {"name": "r²SCAN", "program": "dft", "known_error": "In our tests its isomer shifts missed 11 measured ones by 0.06 mm/s on average, of a range of 1.9."}, "notes": ["The parameters are for atoms at rest. Velocities are for the γ ray of 89.4 keV. The coupling is eQVzz, for the excited level's tabulated quadrupole moment Q of +231 mb (Stone, IAEA, INDC(NDS)-0833, 2021).", "The hyperfine field rests on the calculated magnetic order, leaves out its orbital and dipolar parts, which can be as large, and isn't given as a value. In our tests on two oxides, with parallel spins, it was 0.9 and 2.9 times the measured one.", "The isomer shift is against Ru metal, from the density at the nucleus by a straight line that is fitted to the measured shifts of 11 sites. Four of those are complex ions, which we calculated in salts of our own choice. We haven't compared this nucleus's calculated couplings with measured ones.", "Spin–orbit coupling is left out, which can move the gradients at and beside Ta. In our tests it moved some heavy elements' by next to nothing, and Bi's in Bi₂Se₃ by over half.", "The gradients are those of the magnetic state, whose order, uneven filling of the orbitals or slight distortion can give a site a gradient or an asymmetry that the structure's symmetry forbids.", "The remaining notes are on the crystal's structure and ground state.", "r²SCAN puts the magnetic metals Cr, Fe and Co too low in energy beside many of their compounds, so one that has been made can seem unstable, most of all where that element is among its competing phases.", "r²SCAN can give a metal moments that are too large, or that the real one lacks, and can choose the wrong order."], "structure": {"cell": {"a": 3.104, "c": 9.363}, "sites": [["Ta", "1a", 0, 0, 0], ["Ta", "2g", 0, 0, 0.3257], ["Cr", "2h", 0.5, 0.5, 0.1666], ["Ru", "1d", 0.5, 0.5, 0.5]], "relaxed_in": "r²SCAN", "starting_structure": "a calculated one from the Alexandria database"}, "values": {"sites": {"Ru": {"isomer_shift_mm_per_s": 0.01, "quadrupole_coupling_mm_per_s": -0.26, "Vzz_1e21_V_per_m2": -3.33, "asymmetry": 0, "Vzz_axis": "along c", "contact_hyperfine_field_T": null}}}, "ground_state": {"method": "r²SCAN", "program": "dft", "energy_above_hull_meV_per_atom": 39, "magnetic_order": "ferromagnetic"}, "notes_on_the_results": {"notes": ["At Ru the calculation gives a contact hyperfine field of +1.3 T, counted as positive along the crystal's net spin moment.", "By Löwdin's projections, Ru's d orbitals hold 7.34 electrons, and dxy + dx²−y² − (dxz + dyz)/2 − dz² is +0.06, with z along the axis of Vzz. These counts move charge from anions to cations, so they compare only between sites with like neighbours, and to about 0.03 electron. A positive imbalance makes Vzz more positive, but uneven p orbitals, which aren't counted, often outweigh it."]}, "run_times": {"this_property": ["r²SCAN single point with electric field gradients, 2 runs (6 atoms, spin-polarised): 23 s (2,000 k-points) and 43 s (4,056 k-points) on 16 vCPUs (AMD EPYC).", "r²SCAN single point (6 atoms, 968 k-points, spin-polarised): 45 s on 4 vCPUs (AMD EPYC).", "Together these used 21 vCPU-minutes."]}}